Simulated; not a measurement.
{"formula": "GaWMoO6", "space_group": "Pc", "property": "band gap", "method": {"name": "HSE06, without phonons or spin–orbit coupling", "program": "dft", "known_error": "In our one test on a magnet of a 4d or 5d metal HSE06's gap was about 2 eV wider than the measured one, and in 44 magnetic insulators of 3d metals it missed by 0.7 eV on average."}, "notes": ["Those differ slightly, which adds to the error of any difference between the runs, and can by itself fail a check.", "Spin–orbit coupling, which is left out, may change this gap.", "An atomic sphere holds only a third to three quarters of a 4d or 5d ion's spin.", "Coordinates of k are in the reciprocal axes of the conventional cell.", "The remaining notes are on the crystal's structure and ground state.", "The gap in r²SCAN+U may be too narrow, but a U on Mo or W can also open a gap in a crystal that is really a metal.", "The magnetic orders were compared without spin–orbit coupling, which is strong on W, and can change which is lowest.", "r²SCAN+U can choose the wrong magnetic order, or give one to a crystal that really has none.", "With a U, an order of the d orbitals can distort a crystal far more than it really does."], "caution": "Some of these results are doubtful; see the notes after them.", "structure": {"cell": {"a": 4.598, "b": 4.6, "c": 10.345, "beta": 115.74}, "sites": [["Ga", "2a", 0, 0.2484, 0], ["W", "2a", 0.3285, 0.2532, 0.3336], ["Mo", "2a", 0.665, 0.247, 0.6641], ["O", "2a", 0.0444, 0.0411, 0.838], ["O", "2a", 0.2966, 0.4573, 0.4951], ["O", "2a", 0.3586, 0.0571, 0.1658], ["O", "2a", 0.6353, 0.4482, 0.8342], ["O", "2a", 0.7005, 0.0561, 0.4988], ["O", "2a", 0.9744, 0.4424, 0.1663]], "relaxed_in": "r²SCAN+U (U = 3 eV on W and 2.7 eV on Mo)", "starting_structure": "a calculated one from the Alexandria database"}, "values": {"band_gap_eV": 1.22, "gap_type": "direct", "valence_top_at": "zone-boundary point k = (0.5, 0, 0)", "conduction_bottom_at": "zone-boundary point k = (0.5, 0, 0)", "least_direct_gap_eV": 1.22, "band_gap_with_spin_orbit_eV": null, "sizes_of_the_largest_moments_within_atomic_spheres_μB": {"Mo": 1.07, "W": 0.43}}, "ground_state": {"method": "r²SCAN+U", "program": "dft", "energy_above_hull_meV_per_atom": 39, "band_gap_eV": 1.33, "band_gap_with_spin_orbit_eV": 1.31, "magnetic_order": "antiferromagnetic"}, "notes_on_the_results": {"notes": ["HSE06 can hold up moments and open a false gap in a compound of a 4d or 5d metal that is really a metal, as many ruthenates and molybdates are.", "HSE06 with spin–orbit coupling isn't set up here for magnets. The change that the coupling makes in r²SCAN+U would leave a gap of 1.20 eV, but what it does to this partly filled shell there needn't hold in HSE06.", "The remaining notes are on the crystal's structure and ground state.", "The crystal's relaxation began in space group P4_2nm with 18 atoms in the primitive cell, and didn't keep that symmetry.", "A U works against bonds between atoms of Mo or W, and favours moments in their place: in our tests with r²SCAN, it removed the pairs of MoO₂'s measured structure, and took the real La₂Mo₂O₇ from 9 to 67 meV per atom above the hull. Here such atoms have moments and lie near enough to bond, so those moments, the structure and any gap may be false, and the crystal may seem more stable than it is."]}, "run_times": {"this_property": ["HSE06 single point with band energies (18 atoms, 50 k-points, bands at 6 k-points, spin-polarised): 81 s on 16 vCPUs (AMD EPYC).", "PBEsol+U single point, 2 runs (18 atoms, 18 k-points, spin-polarised): 12 to 15 s each on 4 vCPUs (AMD EPYC).", "PBEsol+U search for the lowest filling of the orbitals (18 atoms, 18 k-points, spin-polarised, light settings): 58 s on 4 vCPUs (AMD EPYC).", "HSE06 single point with band energies (18 atoms, 50 k-points, bands at 6 k-points, spin-polarised): 5.4 min on 16 vCPUs (AMD EPYC).", "Together these used 1.9 vCPU-hours."]}}